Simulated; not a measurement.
{"fragment": "Ru(acac)3", "formula": "RuC15H21O6", "covered_by": "Si*, 20 in the cell, or 12.6 a nm²", "abbreviations": {"acac": "acetylacetonate, C5H7O2"}, "face": "Ru(0001)", "about": "Part of a network of reactions for the thermal atomic layer deposition of Ru on itself. The slab was cut from the crystal at rev-vdW-DF2's lattice (a = 2.711, c = 4.276 Å), and is 6.4 Å thick, with its lowest 50% of atoms held. In rev-vdW-DF2's tests of this slab with Cl, CO and an adatom, a finer k-mesh than the energies' moved an energy of adsorption by up to 0.01 eV (0.5%), a wider cell (where the site was the same) by 0.01 eV (0.6%), and more held layers by 0.07 eV (3.3%), where the percentages are of those energies' mean size.", "method": "Plane-wave PAW DFT in our DFT code. rev-vdW-DF2 made the structures and vibrations, from starts that learned potentials proposed, and r²SCAN+rVV10, optB88-vdW and RPBE are single points on those structures. optB88-vdW is close kin to rev-vdW-DF2, so their agreement shows little. RPBE has no dispersion, so it binds large fragments too weakly, to the slab and to each other. A star marks what is adsorbed. Energies are electronic, with no zero-point energy unless they say so. PET-MAD ran with D3 dispersion. The slab is Ru100, with its lowest 50 atoms held, in a cell of 1.59 nm² by 30 Å, with a dipole correction. Its k-mesh is 2×2 shifted for structures and 3×3 shifted for energies, which are extrapolated from a Gaussian smearing of 0.2 eV. Each energy had a search for lower electronic states. rev-vdW-DF2's also tested for a magnet, and the other methods have spin only where it found one. In a bond or a structure the slab's atoms are marked (s) and the layer's (l), and z is from the slab's highest atom under the layer alone. Atoms count as bonded within 1.22 times the sum of their covalent radii plus 0.1 Å, and hollows of different stacking aren't told apart. Wavenumbers are with the slab held still, so by the reduced mass the stretch of a bond to one of its atoms is too low, by up to about half where that atom is much the lighter. The layer is held still too, so the stretch of a heavy atom's bond to one of its light atoms can be several times too low. The layer serves as the surface. Its atoms stay near their places in the lowest arrangement found in which all touch the slab, and none of the slab's moves by over about 1.8 Å. Each energy is taken against that layer alone. Whatever the equation names is added to the whole layer. Whether such a layer would form, or last at a process's temperature, isn't tested here.", "the_layer_alone_in_rev-vdW-DF2": {"copies_by_their_bonds": {"Si to 3 Ru": 17, "Si to 2 Ru": 3}, "contacts_of_bonding_length_between_copies": {"Si–Si": 27}}, "known_errors": ["Against 9 binding energies of H, O and small molecules on Ru, Rh and Ir, derived from measurements, the mean absolute error was 0.33 eV (29% of the mean size) in rev-vdW-DF2, 0.49 (43%) in r²SCAN+rVV10, 0.33 (29%) in optB88-vdW and 0.29 (25%) in RPBE. In rev-vdW-DF2, all of them were too strong. RPBE's error is mostly that of NH₃ and two alkanes, which it binds too weakly or not at all. In rev-vdW-DF2, 7 differences between them of over 0.2 eV (0.61 on average) were 25% off, and 100% had the right sign. So rev-vdW-DF2 missed our pass mark (0.2 eV and 25%, with differences under 50% off and 85% right in sign). Trends between faces are barely tested. No measured case had a halogen, a precursor or a large ligand, or was on Mo or a compound.", "In all 26 whole reactions that were checked against tabulated enthalpies (of metal halides, carbonyls and RuO₄), all four methods put the way from the gaseous precursor to the film too far uphill, by a mean 1.6 to 1.9 eV a molecule (47% to 57% of the mean size). Their spread doesn't show this error, and how it's shared among the steps is unknown.", "That check is of clean faces. Among spectators only two values were checked, water's binding among O on Ru and CO's barrier to burning among O on Rh (with 0.44 of a layer, against the measured 0.5), and the mean absolute error was 0.18 eV (20% of the mean size) in rev-vdW-DF2, 0.33 (37%) in r²SCAN+rVV10, 0.18 (21%) in optB88-vdW and 0.27 (30%) in RPBE. These are too few for a pass.", "A lower arrangement may exist. A fragment that is no step's reactant has seldom had such a start.", "Of 161 random states and tops on covered faces, a search twice as long from another seed found one lower by over 0.1 eV for 29 (18%), by 1.12 eV at most, and only a higher one for 25. It found one for 1 of the 2 that had none.", "In 14 random cases with no spin in the narrower cells, VASP's r²SCAN+rVV10 gave the saddles' heights over their two ends within 0.008 eV of this program's on average (1.0% of their mean size), and 0.04 eV at worst."], "search": "The learned potential PET-MAD relaxed 112 starts, and then 96 changes to the lowest. The starts brought the free molecule down onto the layer, so a lower form may lie behind a barrier. Another learned potential relaxed the lowest again, with more starts. DFT relaxed 4 of the proposed structures.", "reaction": "Ru(acac)3(g) → Ru(acac)3*", "its_energy_eV": {"covered": {"rev-vdW-DF2": -0.87, "r²SCAN+rVV10": -0.98, "optB88-vdW": -1.13, "RPBE": 0.4, "range": "1.53 eV, 181% of their mean size (0.26 eV without RPBE)", "signs": "differ, but only by RPBE's"}, "clean": {"rev-vdW-DF2": -3.3, "r²SCAN+rVV10": -3.88, "optB88-vdW": -3.23, "RPBE": 1.01}}, "rise_from_the_clean_face_eV": {"rev-vdW-DF2": 2.43, "r²SCAN+rVV10": 2.9, "optB88-vdW": 2.1, "RPBE": -0.61, "range": "3.51 eV, 175% of their mean size (0.80 eV without RPBE)", "signs": "differ, but only by RPBE's"}, "in_rev-vdW-DF2": {"bonded": "no bond to the slab", "bonded_on_the_clean_face": "Ru to 1 Ru; C to 1 Ru (×5); O to 1 Ru (×3)", "bonds_to_the_slab_Å": "none, and the nearest contact is 2.93 Å", "own_bonds_Å": {"C2–C6": 1.5, "Ru1–O7": 2.0, "C6–O7": 1.29, "C6–C8": 1.4, "C8–C10": 1.41, "C10–C11": 1.5, "Ru1–O15": 2.0, "C10–O15": 1.28, "C16–C20": 1.5, "Ru1–O21": 1.99, "C20–O21": 1.29, "C20–C22": 1.41, "C22–C24": 1.4, "C24–C25": 1.5, "Ru1–O29": 2.0, "C24–O29": 1.29, "C30–C34": 1.5, "Ru1–O35": 2.0, "C34–O35": 1.29, "C34–C36": 1.4, "C36–C38": 1.41, "C38–C39": 1.5, "Ru1–O43": 2.01, "C38–O43": 1.28}, "bader_charge_e": 0.06, "bader_charges_e": {"Ru1": 1.67, "C2": 0.02, "C6": 0.72, "O7": -1.06, "C8": -0.06, "C10": 0.75, "C11": 0.0, "O15": -1.07, "C16": 0.02, "C20": 0.73, "O21": -1.06, "C22": -0.05, "C24": 0.73, "C25": 0.03, "O29": -1.06, "C30": 0.02, "C34": 0.72, "O35": -1.07, "C36": -0.05, "C38": 0.75, "C39": 0.01, "O43": -1.07}, "work_function_eV": {"the_layer_alone": 4.98, "with_it": 4.08}, "moment_of_the_cell_μB": 1.14, "wavenumbers_cm-1": "23 24 29 37 41 43 51 59 65 76 81 82 91 94 101 112 113 128 172 175 177 182 184 194 204 224 226 236 252 255 257 271 283 316 319 347 414 424 429 443 454 460 526 533 534 603 617 628 637 639 651 668 669 680 766 770 772 918 922 924 934 938 939 991 997 1004 1005 1007 1009 1010 1012 1013 1015 1017 1017 1181 1185 1190 1254 1257 1263 1332 1338 1345 1349 1349 1351 1356 1361 1381 1403 1404 1408 1411 1416 1421 1422 1422 1425 1432 1436 1442 1485 1499 1506 1509 1512 1517 2931 2936 2943 2954 2954 2954 2988 2990 2996 3007 3008 3009 3027 3040 3041 3050 3050 3052 3085 3105 3107", "structure_Å": "Ru1 0.00 0.00 6.50; C2 3.78 -1.43 5.13; H3 4.10 -2.36 4.64; H4 4.26 -1.36 6.12; H5 4.13 -0.57 4.54; C6 2.29 -1.36 5.30; O7 1.87 -0.28 5.87; C8 1.47 -2.41 4.86; H9 1.97 -3.27 4.42; C10 0.06 -2.45 4.92; C11 -0.67 -3.69 4.51; H12 -1.66 -3.44 4.10; H13 -0.83 -4.32 5.40; H14 -0.10 -4.29 3.78; O15 -0.68 -1.50 5.35; C16 1.58 2.56 9.53; H17 2.37 3.03 8.92; H18 0.75 3.28 9.59; H19 1.97 2.37 10.54; C20 1.11 1.30 8.86; O21 0.65 1.48 7.67; C22 1.19 0.07 9.53; H23 1.60 0.09 10.54; C24 0.79 -1.19 9.04; C25 0.93 -2.41 9.90; H26 1.59 -3.14 9.41; H27 -0.06 -2.89 10.01; H28 1.33 -2.18 10.90; O29 0.29 -1.41 7.88; C30 -3.97 1.20 7.57; H31 -4.54 2.12 7.39; H32 -3.84 1.05 8.65; H33 -4.55 0.35 7.18; C34 -2.63 1.23 6.89; O35 -1.86 0.24 7.20; C36 -2.31 2.26 6.00; H37 -3.04 3.06 5.89; C38 -1.15 2.34 5.20; C39 -0.92 3.55 4.35; H40 -0.08 4.13 4.78; H41 -1.81 4.20 4.28; H42 -0.61 3.25 3.34; O43 -0.24 1.44 5.11"}, "notes": ["Ru(acac)3* is bound differently on the clean face (Ru to 1 Ru; C to 1 Ru (×5); O to 1 Ru (×3)), so the two faces' values are of unlike states."], "doubts": ["Some of these results are doubtful; see the notes after them."], "notes_on_the_results": {"doubts": ["Ru(acac)3* moves distant atoms of the slab or the layer by up to 0.71 Å, so its energy may include a change of the face itself.", "In rev-vdW-DF2 2 of 4 starts of Ru(acac)3* didn't stay as they were. The lowest of those moved an atom of the surface by 1.8 Å, 0.06 eV below the given state, which may be short-lived."]}, "run_times": ["a search for a fragment's layers with the learned potential PET-MAD (137 atoms): 3,958 s on 16 vCPUs (AMD EPYC).", "anneals by molecular dynamics, and relaxations with a learned potential, and not DFT (120 atoms): 50 s on one shared H100.", "relaxations with a learned potential, and not DFT, 2 runs (120 to 163 atoms): 1 to 56 s each on one shared H100.", "rev-vdW-DF2 relaxation of a slab in our DFT code, 9 runs (120 to 163 atoms): 165 to 1,992 s each on 16 vCPUs (AMD EPYC, Intel Xeon).", "rev-vdW-DF2 single point on a slab in our DFT code, with a search for lower electronic states, 2 runs (120 atoms): 242 to 1,094 s each on 16 vCPUs (Intel Xeon).", "a search for a fragment's poses with the learned potential PET-MAD (163 atoms): 2,716 s on 16 vCPUs (AMD EPYC).", "a run of our DFT code that needed more memory (120 atoms): 539 s on 16 vCPUs (Intel Xeon).", "rev-vdW-DF2 single point on a slab in our DFT code, with a search for lower electronic states, 2 runs (120 to 163 atoms): 604 to 1,443 s each on 32 vCPUs (AMD EPYC, Intel Xeon).", "r²SCAN+rVV10 single point on a slab in our DFT code, with a search for lower electronic states (120 atoms): 519 s on 16 vCPUs (AMD EPYC).", "optB88-vdW single point on a slab in our DFT code, with a search for lower electronic states (120 atoms): 121 s on 16 vCPUs (AMD EPYC).", "RPBE single point on a slab in our DFT code, with a search for lower electronic states (120 atoms): 141 s on 16 vCPUs (AMD EPYC).", "rev-vdW-DF2 force constants of an adsorbate by finite differences in our DFT code, 8 runs (163 atoms): 3,010 to 8,931 s each on 16 vCPUs (AMD EPYC, Intel Xeon).", "r²SCAN+rVV10 single point on a slab in our DFT code, with a search for lower electronic states (163 atoms): 3,067 s on 32 vCPUs (Intel Xeon).", "optB88-vdW single point on a slab in our DFT code, with a search for lower electronic states (163 atoms): 748 s on 32 vCPUs (AMD EPYC).", "RPBE single point on a slab in our DFT code, with a search for lower electronic states (163 atoms): 756 s on 32 vCPUs (AMD EPYC)."]}